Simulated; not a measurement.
{"formula": "Zr2Ir3Ge", "space_group": "R-3m", "property": "relaxed structure and formation energy", "method": {"name": "r²SCAN", "program": "dft", "known_error": "On alloys and other crystals with few anions or none in our tests, it missed measured formation enthalpies by 0.05 eV per atom and volumes by 1.5% on average. Its competing phases and elements may have used any of our builds. Put on one zero, their energies agreed within 0.13 meV per atom in nine of ten, but about one magnetic run in fifty ended in another state."}, "notes": ["A learned potential took the relaxation's first steps, and DFT finished it. No distortion of lower symmetry was looked for, except any that an order of spins or orbitals brings, so the crystal may be unstable against one.", "The values with spin–orbit coupling rest on a further run, with no atom moved. All the others leave it out.", "The hull is built from a list of measured and predicted phases of these elements, in the same method. Most of those were relaxed by a learned potential and then loosely by DFT, which in a few left the potential's cell as it was.", "In our tests the cohesive energies of 22 transition metals missed by 0.4 eV per atom on average, and a compound carries its elements' errors in proportion.", "The states at the Fermi level are averaged over about 0.1 eV.", "The formation energy is relative to ω-Zr (lower in r²SCAN than its usual form), fcc Ir and diamond Ge.", "Our list of phases has no other structure of this formula, so none was compared."], "structure": {"cell": {"a": 5.372, "c": 11.939}, "sites": [["Zr", "6c", 0, 0, 0.3739], ["Ir", "9d", 0.5, 0, 0.5], ["Ge", "3a", 0, 0, 0]], "relaxed_in": "r²SCAN", "before_relaxation": {"source": "a calculated one from the Alexandria database", "space_group": "R-3m", "cell": {"a": 5.397, "c": 12.089}, "sites": [["Zr", "6c", 0, 0, 0.374], ["Ir", "9d", 0.5, 0, 0.5], ["Ge", "3a", 0, 0, 0]]}}, "values": {"formation_energy_eV_per_atom": -0.823, "energy_above_hull_meV_per_atom": 92, "cohesive_energy_eV_per_atom": 6.93, "band_gap_eV": 0.0, "states_at_fermi_level_per_eV_per_atom": 0.46, "unenhanced_sommerfeld_coefficient_mJ_per_K2_per_mol_of_atoms": 1.09, "density_g_per_cm3": 13.88, "volume_Å3_per_atom": 16.58, "magnetic_order": "none", "formation_energy_with_spin_orbit_eV_per_atom": -0.821, "band_gap_with_spin_orbit_eV": 0.0, "states_at_fermi_level_with_spin_orbit_per_eV_per_atom": 0.51, "dimensions_of_bonding": 3, "is_polar": false, "nearest_neighbours_Å": {"Ir–Ge": 2.52, "Zr–Ir": 2.92}, "neighbours": {"Zr": "9 Ir (3 at 2.92 and 6 at 3.08 Å), 4 Zr (1 at 3.01 and 3 at 3.25 Å) and 3 Ge at 3.14 Å", "Ir": "2 Ge at 2.52 Å, 4 Ir at 2.69 Å and 6 Zr (2 at 2.92 and 4 at 3.08 Å) [icosahedron]", "Ge": "6 Ir at 2.52 Å and 6 Zr at 3.14 Å [icosahedron]"}, "lowest_mixture_of_other_formulas": [{"formula": "ZrIr2", "space_group": "I4_1/amd", "share_of_atoms": 0.5, "formation_energy_eV_per_atom": -0.863, "structure_is_from": "Alexandria"}, {"formula": "ZrIrGe", "space_group": "Pnma", "share_of_atoms": 0.5, "formation_energy_eV_per_atom": -0.968, "structure_is_from": "the Materials Project"}], "energy_above_that_mixture_meV_per_atom": 92}, "notes_on_the_results": {"notes": ["No lower state came from starting with parallel or opposed spins."]}, "run_times": {"relaxation_and_ground_state": ["The learned potential PET-MAD, first guess at the structure, which DFT may not use (6 atoms): 17 s on 4 vCPUs (AMD EPYC).", "r²SCAN single point, 10 runs: from 5 s (6 atoms, 7×7×7 k-mesh, light settings) to 44 s (12 atoms, 200 k-points, spin-polarised, light settings) on 4 vCPUs, summing to 2.6 min.", "r²SCAN single point, 2 runs (12 atoms, 200 k-points, spin-polarised, light settings): 10 s each on 16 vCPUs.", "r²SCAN relaxation (6 atoms, 500 k-points, 5 steps): 9 s on 4 vCPUs (AMD EPYC).", "r²SCAN single point with band energies (6 atoms, 8×8×8 k-mesh, bands at 247 k-points): 23 s on 4 vCPUs (Intel Xeon).", "r²SCAN single point with density of states (6 atoms, 6×6×6 k-mesh, 12×12×12 k-mesh for the density of states): 15 s on 4 vCPUs (Intel Xeon).", "r²SCAN+SOC single point with density of states (6 atoms, 6×6×6 k-mesh, 12×12×12 k-mesh for the density of states): 11 s on 16 vCPUs (AMD EPYC).", "Together these used 23 vCPU-minutes."]}}